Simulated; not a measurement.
{"formula": "Nb3Ir", "space_group": "Pm-3n", "property": "surface energy and work function", "of": {"face": "(1 1 0)", "terminations": ["Nb, with Ir at 0.91 Å beneath it as cut", "Nb, with Nb at 0.91 Å and Ir at 1.82 Å beneath it as cut"]}, "method": {"name": "r²SCAN on a slab", "program": "dft", "known_error": "In our r²SCAN tests, work functions were 0.2 eV too low on average and up to 0.7 (37 faces of 16 crystals), and five elements' mean surface energies within 21% of measurement; compounds' are untested."}, "notes": ["The surface stress is rough: in our test on one face of a metal, it went from 0.8 to 1.9 N/m with the mesh and the thickness.", "The cut breaks 37.3 Nb–Nb (2.57 to 3.15 Å) and 21.3 Nb–Ir (2.88 Å) bonds per nm², for the two new faces together.", "The slab's two sides differ, so its energy and stress are their means, and any pair of numbers is in the order of the terminations.", "The slab is bare and stoichiometric. A learned potential (PET-OMat) chose its cut and starting positions, from which r²SCAN relaxed it, with its middle held. A reconstruction may have been missed, and no other thickness was tried.", "The values leave out spin–orbit coupling."], "structure": {"cell": {"a": 5.149}, "sites": [["Nb", "6c", 0.25, 0, 0.5], ["Ir", "2a", 0, 0, 0]], "relaxed_in": "r²SCAN", "starting_structure": "a measured one from the Crystallography Open Database", "slab": {"atoms": 24, "thickness_A": 10.9, "surface_cell": {"a": 5.15, "b": 7.28, "gamma": 90.0}}}, "values": {"mean_surface_energy_J_per_m2": 2.95, "work_function_eV": [3.7, 3.98], "mean_tensile_surface_stress_averaged_over_directions_N_per_m": 2.5, "outer_atoms_move_out_from_slab_middle_A": [{"Nb": -0.14}, {"Nb": -0.25}]}, "ground_state": {"method": "r²SCAN", "program": "dft", "energy_above_hull_meV_per_atom": 0, "magnetic_order": "none"}, "notes_on_the_results": {"notes": ["Another cut of this face gives 2.92 J/m²."]}, "run_times": {"this_property": ["The learned potential PET-OMat, first guess at the structure, which DFT may not use (8 atoms): 9 s on 4 vCPUs (AMD EPYC).", "The learned potential PET-OMat, screening and relaxations of candidate slabs, 3 runs (at most 112 atoms): from 30 s (1 face) to 84 s (8 faces) on 16 vCPUs (Intel Xeon), summing to 2.4 min.", "r²SCAN relaxation in a fixed cell, 7 runs (cell with vacuum): from 2.3 min (32 atoms, 25 k-points, 6 steps) to 16 min (64 atoms, 15 k-points, 7 steps) on 16 vCPUs, summing to 52 min.", "r²SCAN single point, 11 runs: from 18 s (16 atoms, 832 k-points) to 6.1 min (64 atoms, 40 k-points, cell with vacuum) on 16 vCPUs, summing to 20 min.", "r²SCAN single point, 3 runs (8 atoms): from 21 s (1,573 k-points) to 60 s (1,408 k-points) on 4 vCPUs (AMD EPYC), summing to 2.1 min.", "Together these used 20 vCPU-hours.", "These runs were for 7 cuts of its faces together."]}}